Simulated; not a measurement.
{"formula": "Se", "space_group": "P3_221", "property": "the electronic and static permittivities, Born charges and optical vibrations at Γ", "method": {"name": "the dielectric response, starting from the crystal as relaxed in revPBE+D3", "program": "our DFT code", "run_in": "revPBE+D3", "as_run": ["Our DFT code calculated the response to a field and the vibrations at Γ by perturbation theory in revPBE+D3, for the relaxed crystal. The k-mesh may be coarse for the vibrations. It wasn't refined further, since a small error in their forces would change the static permittivity by under 4%."], "by_quantity": ["birefringence: revPBE+D3, of the electrons alone, at long wavelengths; in size", "refractive index: revPBE+D3, of the electrons alone, at long wavelengths"], "in_general": "Perturbation theory gives the electronic permittivity and, except in most magnets, the Born charges. Where it can't take the ground state's functional, another stands in. Harmonic vibrations give the ions' part. Against measurements, r²SCAN's electronic permittivity was typically 5% off (HSE06's 2%), at worst 31% high or 66% low, and the top frequency 3%. Across 120 crystals, r²SCAN's static permittivity was typically 4% off below 20, and 21% above. Our DFT code gives the electrons' response and force constants. A repeat uses VASP. Our own scripts take slopes where runs give only forces or Berry phases, impose symmetry and sum rules, find the modes, and apply Gonze and Lee's formulas.", "caveats": ["In our tests r²SCAN's ε∞ was 7% above measurement in GaAs, but 29% in Cu₂O, whose band edge has d states."]}, "notes": ["Our DFT code calculated the response to a field and the vibrations at Γ by perturbation theory in revPBE+D3, for the relaxed crystal. The k-mesh may be coarse for the vibrations. It wasn't refined further, since a small error in their forces would change the static permittivity by under 4%."], "caution": "Some of these results are doubtful; see the notes after them.", "structure": {"cell": {"a": 3.965, "c": 5.146}, "sites": [["Se", "3a", 0.2548, 0, "2/3"]], "relaxed_in": "revPBE+D3", "starting_structure": "a measured one from the Crystallography Open Database"}, "values": {"electronic_permittivity": 27.13, "static_permittivity": 33.2, "refractive_index": 5.209, "birefringence": 1.159, "lowest_optical_vibration_at_Γ_in_cm⁻¹": 134, "highest_vibration_at_Γ_without_the_longitudinal_shift_in_cm⁻¹": 202, "highest_vibration_at_Γ_with_the_longitudinal_shift_in_cm⁻¹": 203}, "notes_on_the_results": {"notes": ["Electronic permittivity ε∞, with the ions held: 22.98 in the plane of a and b and 35.44 along c, with a mean of 27.13. Well below the gap and above the vibrations, the mean gives a refractive index of 5.209, and the birefringence is 1.159, with the higher index for a field along c. In revPBE+D3, whose gaps are usually too narrow, the least direct gap is only 0.38 eV, so the index and the figures that follow from it may be too large. In our tests r²SCAN's ε∞ was 7% above measurement in GaAs, but 29% in Cu₂O, whose band edge has d states.", "Born charges in e, as means over directions: Se 0.00 (principal values −2.90, +0.97 and +1.93).", "Static permittivity, with the ions free and the cell held: 29.2 in the plane of a and b and 41.1 along c, with a mean of 33.2. Of the 6.02 that the ions add to the mean, 4.01 comes from the vibration at 140 cm⁻¹ (kinetic energy 100% Se) and 1.89 from that at 134 cm⁻¹ (100% Se). The polar vibrations' mean frequency, weighted by what each adds and taken over inverse squares, is 139 cm⁻¹.", "Optical vibrations at Γ, without the longitudinal shift, in cm⁻¹: 134*, 140* (×2), 181, 202* (×2). Those marked * are infrared-active. With the field that a long polar wave brings, the highest frequency in any direction is 203 cm⁻¹."], "on_the_method": {"caveats": ["In revPBE+D3, whose gaps are usually too narrow, the least direct gap is only 0.38 eV, so the index and the figures that follow from it may be too large."]}}, "run_times": {"this_calculation": ["Our DFT code, revPBE+D3 DFPT Γ-point phonons, permittivity and Born charges with their ground state (3 atoms, 700 k-points, 1,960-point non-uniform k-mesh for the field's response in a reduced basis): 2.6 min on 4 vCPUs (Intel Xeon)."]}}